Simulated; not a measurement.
{"formula": "SnMoF6", "space_group": "P-1", "property": "Mössbauer parameters", "of": {"nucleus": "119Sn"}, "method": {"name": "r²SCAN", "program": "dft", "known_error": "In our tests its isomer shifts missed 27 measured ones by 0.12 mm/s on average, and its splittings were typically a quarter off, and too large for tin(II)."}, "notes": ["The parameters are for atoms at rest. Velocities are for the γ ray of 23.87 keV. They are calculated without the U, on the structure and in the magnetic order that r²SCAN+U gave. The splitting has the sign of eQVzz, for the excited level's tabulated quadrupole moment Q of −132 mb (Stone, IAEA, INDC(NDS)-0833, 2021).", "The hyperfine field rests on the calculated magnetic order, leaves out its orbital and dipolar parts, and isn't given as a value. At Sb in Pd₂MnSb it was 15% too large (Phys. Rev. C 13, OSTI 7362589).", "The isomer shift is against CaSnO₃ or SnO₂, from the density at the nucleus by a straight line that is fitted to the measured shifts of 27 sites. How well it ranks similar crystals hasn't been tested.", "Spin–orbit coupling is left out, which can move the gradients at and beside Sn. In our tests it moved some heavy elements' by next to nothing, and Bi's in Bi₂Se₃ by over half.", "The gradients are those of the magnetic state, whose order, uneven filling of the orbitals or slight distortion can give a site a gradient or an asymmetry that the structure's symmetry forbids.", "The remaining notes are on the crystal's structure and ground state.", "The gap in r²SCAN+U may be too narrow, but a U on Mo or W can also open a gap in a crystal that is really a metal.", "r²SCAN+U can choose the wrong magnetic order, or give one to a crystal that really has none."], "caution": "The crystal's structure or ground state is in some doubt; see the notes after the results.", "values": {"sites": {"Sn": {"isomer_shift_mm_per_s": 4.61, "quadrupole_splitting_mm_per_s": 0.49, "Vzz_1e21_V_per_m2": -5.84, "asymmetry": 0.16, "Vzz_axis": "at 15° to its shortest bond (to F)", "contact_hyperfine_field_T": null}}}, "structure": {"cell": {"a": 5.117, "b": 5.573, "c": 5.924, "alpha": 91.44, "beta": 66.5, "gamma": 61.54}, "sites": [["Sn", "1a", 0, 0, 0], ["Mo", "1g", 0, 0.5, 0.5], ["F", "2i", 0.1708, 0.5681, 0.719], ["F", "2i", 0.1432, 0.7147, 0.2824], ["F", "2i", 0.4405, 0.1405, 0.2678]], "relaxed_in": "r²SCAN+U (U = 2.7 eV on Mo)", "starting_structure": "a calculated one from the Open Quantum Materials Database"}, "ground_state": {"method": "r²SCAN+U", "program": "dft", "energy_above_hull_meV_per_atom": 137, "magnetic_order": "antiferromagnetic", "kind_of_order_is_decided_in_this_method": false}, "notes_on_the_results": {"notes": ["At Sn the calculation gives a contact hyperfine field of zero.", "By Löwdin's projections, Sn's valence shell holds 1.93 s and 0.82 p electrons, of which the p orbital along the axis of Vzz holds 0.30 electrons, and the two across it 0.26 each on average. These counts move charge from anions to cations, so they compare only between sites with like neighbours, and to about 0.03 electron. In our tests an imbalance of under 0.2 electron followed the gradient poorly. In a few test crystals an s electron was worth about +3.6 mm/s of shift, and a p electron −0.4.", "The remaining notes are on the crystal's structure and ground state.", "The magnetic order is undecided, since the lowest states are too close to rank with confidence.", "The gap depends on the order: in r²SCAN+U and on the same k-points, another state, with a net moment of 2.0 μB per formula unit, has a gap that is 0.28 eV narrower.", "The electrons with a U may settle in several states, and this is the lowest that a search found in this cell."]}, "run_times": {"this_property": ["r²SCAN single point, 3 runs (16 atoms, spin-polarised): from 18 s (40 k-points) to 46 s (168 k-points) on 16 vCPUs (AMD EPYC), summing to 97 s.", "r²SCAN single point with electric field gradients (16 atoms, 168 k-points, spin-polarised): 36 s on 16 vCPUs (AMD EPYC).", "Together these used 35 vCPU-minutes."]}}